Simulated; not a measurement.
{"formula": "ZrPdCuAl", "space_group": "F-43m", "property": "plasma frequency and Fermi velocity", "method": {"name": "r²SCAN", "program": "The DFT code and BoltzTraP2 26.3.1", "known_error": "In our tests on 28 metals, its plasma frequencies missed the measured ones by 13% in the median and were mostly too high, most of all in the magnets Fe and FeSn, at 1.7 and 2.6 times the measured."}, "notes": ["BoltzTraP2 interpolated the bands from 120 irreducible k-points. The sums over the Fermi surface are at 300 K, without spin–orbit coupling. The plasma frequency is Drude's, unscreened. All electrons are taken to have one mean free path λ, which isn't calculated. Correlations that make electrons heavier are left out."], "values": {"plasma_frequency_eV": 3.85, "rms_fermi_velocity_1e5_m_per_s": 4.94, "resistivity_times_mean_free_path_1e-16_ohm_m2": 17.1}, "structure": {"cell": {"a": 6.324}, "sites": [["Zr", "4a", 0, 0, 0], ["Pd", "4c", 0.25, 0.25, 0.25], ["Cu", "4d", 0.75, 0.75, 0.75], ["Al", "4b", 0.5, 0.5, 0.5]], "relaxed_in": "r²SCAN", "starting_structure": "a calculated one from the Alexandria database"}, "ground_state": {"method": "r²SCAN", "program": "dft", "energy_above_hull_meV_per_atom": 14, "magnetic_order": "none"}, "notes_on_the_results": {"notes": ["On their own k-mesh, these sums have 0.37 states per eV and atom at the Fermi level."]}, "run_times": {"this_property": ["r²SCAN single point with band energies, 3 runs (4 atoms, 9×9×9 k-mesh): from 8 s (bands at 56 k-points) to 13 s (bands at 320 k-points) on 4 vCPUs (AMD EPYC), summing to 30 s.", "BoltzTraP2, band interpolation and Boltzmann transport, 2 runs (4 atoms, 3 bands): 7 s (120 irreducible k-points) and 9 s (56 irreducible k-points) on 4 vCPUs (AMD EPYC).", "Together these used 3.1 vCPU-minutes."]}}